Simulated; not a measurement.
{"material": "PtTeS on MoSe₂", "family": "stacked monolayers of transition-metal dichalcogenides", "design": {"first": "MoSe2", "second": "PtTeS"}, "what": "The band offsets of one monolayer on another. The barrier for an electron is the second sheet's conduction edge less the first's, and for a hole the first's valence edge less the second's. Where a sheet's two faces are of different elements, the one named last faces the other sheet. A polar sheet's free structure may be given either way up. No sheet's stability was tested. Structures are Cartesian, in Å.", "method": "Each free sheet is relaxed in r²SCAN+rVV10 within its structure type, after a rough relaxation in PBEsol. Its band edges against the vacuum are HSE06's, with r²SCAN's shift by spin–orbit coupling. A slightly strained common cell, relaxed in r²SCAN+rVV10, adds the dipole that joining makes. It stands for a twisted or incommensurate stack, on which the spacing and binding depend. The sheets' mixing of states and screening of each other are left out, as are excitons, and an alloy is one ordered cell. All is in VASP, without spin polarisation.", "check_against_measurements": {"summary": "Five measured barriers for electrons, all between dichalcogenides of Mo, W or Pt, were missed by 0.07 eV on average, and the difference between two that share a sheet by 0.13 eV, against 0.29 for predicting no change. Three are differences of excitons' energies that neglect their binding, so are probably too small (Baranowski 2017, Catanzaro 2023, Zhao 2024), one is converted from a valence offset (Li 2021, with Goryca 2019's gaps), and the only one from tunnelling spectra was missed by 0.26 eV (Zhang 2025). No polar sheet, no sheet of Zr, Hf or Pd, and no gap or binding energy was checked.", "properties": {"barrier for electrons": {"bar": "missed, with only five measured junctions and four independent changes, where it asks for six of each (their error in a change was 0.13 eV, against 0.29 for predicting none)", "least_change_taken_as_resolved": "0.3 eV"}}, "failed": {"barrier for holes": "an error in a change of 1.12 eV, against a bar of 0.35 and 1.07 for predicting no change, mostly through three doubtful measurements among nine"}}, "first": {"name": "MoSe2", "formula": "MoSe2", "structure_type": "trigonal prisms, like MoS₂", "edges_against_the_facing_vacuum_eV": {"r2SCAN": {"valence": -5.551, "conduction": -3.987}, "HSE06": {"valence": -5.744, "conduction": -3.84}, "HSE06_with_spin_orbit_shift": {"valence": -5.643, "conduction": -3.849}}, "edges_in_this_cell's_zone": ["K", "K"], "gap_eV": 1.795, "least_direct_gap_eV": 1.795, "vacuum_rise_from_far_to_facing_side_eV": 0.0, "before_relaxing": {"symbols": ["Se", "Mo", "Se"], "cell": [[3.3536, 0.0, 0.0], [-1.6768, 2.904303, 0.0], [0.0, 0.0, 17.349461]], "positions": [[-0.0, 1.936202, 7.0], [0.0, 0.0, 8.674731], [-0.0, 1.936202, 10.349461]]}, "relaxed": {"symbols": ["Se", "Mo", "Se"], "cell": [[3.307754, 0.0, 0.0], [-1.653877, 2.864599, 0.0], [0.0, 0.0, 17.318361]], "positions": [[-0.0, 1.909733, 7.0], [-0.0, 0.0, 8.65918], [-0.0, 1.909733, 10.318361]]}}, "second": {"name": "PtTeS", "formula": "PtTeS", "structure_type": "octahedra, like CdI₂", "edges_against_the_facing_vacuum_eV": {"r2SCAN": {"valence": -6.576, "conduction": -5.498}, "HSE06": {"valence": -6.78, "conduction": -5.339}, "HSE06_with_spin_orbit_shift": {"valence": -6.597, "conduction": -5.367}}, "edges_in_this_cell's_zone": ["Γ", "K"], "gap_eV": 1.23, "least_direct_gap_eV": 1.786, "vacuum_rise_from_far_to_facing_side_eV": 1.621, "before_relaxing": {"symbols": ["S", "Pt", "Te"], "cell": [[3.4463, 0.0, 0.0], [-1.72315, 2.984583, 0.0], [0.0, 0.0, 17.243592]], "positions": [[-0.0, 1.989722, 7.0], [0.0, 0.0, 8.359818], [1.72315, 0.994861, 10.243592]]}, "relaxed": {"symbols": ["S", "Pt", "Te"], "cell": [[3.755893, 0.0, 0.0], [-1.877947, 3.252699, 0.0], [0.0, 0.0, 16.6527]], "positions": [[-0.0, 2.168466, 7.0], [-0.0, 0.0, 8.208981], [1.877947, 1.084233, 9.6527]]}}, "alignment": "type II, with electrons in PtTeS and holes in MoSe₂, 0.55 eV apart", "barriers_from_first_into_second_eV": {"electron": -1.245, "hole": 0.68}, "stack": {"principal_strains": [[-0.0083, -0.0083], [0.0085, 0.0085]], "spacing_A": 3.315, "rigid_binding_meV_per_A2": 16.87, "rise_of_second_sheet_by_the_dipole_eV": 0.273, "before_relaxing": {"symbols": ["Se", "Mo", "Se", "Se", "Mo", "Se", "Se", "Mo", "Se", "Se", "Mo", "Se", "S", "Pt", "Te", "S", "Pt", "Te", "S", "Pt", "Te"], "cell": [[6.560684, 0.0, 0.0], [-3.280342, 5.681719, 0.0], [0.0, 0.0, 23.310061]], "positions": [[-0.0, 1.893907, 7.0], [0.0, 0.0, 8.65918], [-0.0, 1.893907, 10.318361], [-1.640171, 4.734766, 7.0], [-1.640171, 2.84086, 8.65918], [-1.640171, 4.734766, 10.318361], [3.280342, 1.893907, 7.0], [3.280342, 0.0, 8.65918], [3.280342, 1.893907, 10.318361], [1.640171, 4.734766, 7.0], [1.640171, 2.84086, 8.65918], [1.640171, 4.734766, 10.318361], [2.496894, 0.17, 13.657361], [3.590342, 2.063906, 14.866342], [1.403447, 2.063907, 16.310061], [-0.783448, 2.063907, 13.657361], [0.31, 3.957813, 14.866342], [-1.876895, 3.957813, 16.310061], [2.496894, 3.957813, 13.657361], [0.31, 0.17, 14.866342], [4.683788, 0.17, 16.310061]]}, "relaxed": {"symbols": ["Se", "Mo", "Se", "Se", "Mo", "Se", "Se", "Mo", "Se", "Se", "Mo", "Se", "S", "Pt", "Te", "S", "Pt", "Te", "S", "Pt", "Te"], "cell": [[6.560684, 0.0, 0.0], [-3.280342, 5.681719, 0.0], [0.0, 0.0, 23.273598]], "positions": [[0.000776, 1.894002, 7.0], [-7.6e-05, -0.001177, 8.668115], [0.007216, 1.893077, 10.331495], [-1.640477, 4.734332, 7.000589], [-1.639515, 2.839991, 8.669252], [-1.642303, 4.730505, 10.341386], [3.280703, 1.894293, 7.000876], [3.277686, 0.001246, 8.669398], [3.281717, 1.894785, 10.344964], [1.639439, 4.735666, 7.000292], [1.642573, 2.842655, 8.668247], [1.634255, 4.739868, 10.337307], [2.501295, 0.174665, 13.650232], [3.590108, 2.063266, 14.853238], [1.39992, 2.063611, 16.273598], [-0.794723, 2.066107, 13.658108], [0.309778, 3.957685, 14.845559], [-1.875916, 3.959732, 16.271823], [2.502981, 3.950953, 13.652732], [0.3108, 0.168801, 14.84354], [4.685813, 0.167508, 16.272816]]}}, "run_times": ["r²SCAN+rVV10 relaxation of a free sheet in VASP, on 10×10 k-points (3 atoms): 293 s on 16 vCPUs (Intel Xeon).", "r²SCAN and HSE06 bands of a free sheet in VASP, on 18×18 k-points (3 atoms): 258 s on 16 vCPUs (Intel Xeon).", "r²SCAN bands of a free sheet with spin–orbit coupling in VASP, on 36×36 k-points (3 atoms): 449 s on 16 vCPUs (Intel Xeon).", "r²SCAN+rVV10 relaxation of a free sheet in VASP, on 8×8 k-points (3 atoms): 341 s on 16 vCPUs (Intel Xeon).", "r²SCAN and HSE06 bands of a free sheet in VASP, on 12×12 k-points (3 atoms): 122 s on 16 vCPUs (AMD EPYC).", "r²SCAN bands of a free sheet with spin–orbit coupling in VASP, on 24×24 k-points (3 atoms): 206 s on 16 vCPUs (Intel Xeon).", "r²SCAN+rVV10 search for the stack's spacing in VASP, on 4×4 k-points (21 atoms): 593 s on 16 vCPUs (Intel Xeon).", "r²SCAN+rVV10 relaxation of the stack in VASP, on 4×4 k-points (21 atoms): 770 s on 16 vCPUs (Intel Xeon).", "r²SCAN+rVV10 energy and dipole of the stack in VASP, on 4×4 k-points (21 atoms): 303 s on 16 vCPUs (Intel Xeon).", "r²SCAN+rVV10 energy and dipole of the stack's lower sheet in VASP, on 4×4 k-points (12 atoms): 297 s on 16 vCPUs (AMD EPYC).", "r²SCAN+rVV10 energy and dipole of the stack's upper sheet in VASP, on 4×4 k-points (9 atoms): 153 s on 16 vCPUs (AMD EPYC)."]}